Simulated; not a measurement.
{"formula": "Ca(AsF6)2", "space_group": "P-4m2", "property": "infrared spectrum", "method": {"name": "r²SCAN+rVV10, from the harmonic vibrations at Γ and the Born charges, with the response to a field in r²SCAN", "program": "dft", "known_error": "In our tests of r²SCAN on 200 measured infrared and Raman lines of 41 crystals, half of the frequencies were within 1.6% and nine in ten within 7%, soft ones worst, but no intensity was compared with a measurement."}, "notes": ["By symmetry, the optical modes are 6A1 + 3B1, seen in Raman spectra alone; 6B2 + 12E, seen in both Raman and infrared spectra; and 3A2, seen in neither.", "Only a few kinds of bond are examined in naming a mode's motion, so it may also stretch others.", "The lines are at their harmonic, transverse frequencies, and a negative one is imaginary. Stability away from Γ wasn't calculated. Intensities are areas, averaged over directions and for a mole of the formula as it's written. A relative one has the largest as 100, and is null where symmetry forbids the line. Brackets give the direction of the field that is absorbed. Only the main shares of the kinetic energy are given.", "The remaining notes are on the crystal's structure and ground state.", "The gap of a halide in r²SCAN+rVV10 is typically 25 to 35% too narrow, by our tests."], "caution": "Some of these results are doubtful; see the notes after them.", "values": {"infrared_active_lines": 18, "strongest_line_cm-1": null, "as_calculated_for_the_unstable_structure": {"strongest_line_cm-1": 685, "its_intensity_km_per_mol": 652, "total_intensity_km_per_mol": 2833, "highest_polar_longitudinal_frequency_cm-1": 793, "lines": [{"frequency_cm-1": -77, "symmetry": "E (⊥ c)", "relative_intensity": 3, "raman_active": true, "kinetic_energy": "F 96%", "motion": "turns AsF₆ groups"}, {"frequency_cm-1": -48, "symmetry": "A2", "relative_intensity": null, "raman_active": false, "kinetic_energy": "F 100%", "motion": "turns AsF₆ groups"}, {"frequency_cm-1": -39, "symmetry": "B1", "relative_intensity": null, "raman_active": true, "kinetic_energy": "F 100%", "motion": "turns AsF₆ groups"}, {"frequency_cm-1": 65, "symmetry": "E (⊥ c)", "relative_intensity": 0, "raman_active": true, "kinetic_energy": "F 51%, As 42%", "motion": "shifts AsF₆ groups"}, {"frequency_cm-1": 91, "symmetry": "E (⊥ c)", "relative_intensity": 2, "raman_active": true, "kinetic_energy": "F 95%", "motion": "turns AsF₆ groups"}, {"frequency_cm-1": 106, "symmetry": "A1", "relative_intensity": null, "raman_active": true, "kinetic_energy": "F 55%, As 45%", "motion": "shifts AsF₆ groups"}, {"frequency_cm-1": 128, "symmetry": "E (⊥ c)", "relative_intensity": 50, "raman_active": true, "kinetic_energy": "Ca 71%, F 27%"}, {"frequency_cm-1": 194, "symmetry": "B2 (∥ c)", "relative_intensity": 17, "raman_active": true, "kinetic_energy": "Ca 90%"}, {"frequency_cm-1": 219, "symmetry": "E (⊥ c)", "relative_intensity": 0, "raman_active": true, "kinetic_energy": "F 100%", "motion": "bends AsF₆ groups"}, {"frequency_cm-1": 241, "symmetry": "A2", "relative_intensity": null, "raman_active": false, "kinetic_energy": "F 100%", "motion": "bends AsF₆ groups"}, {"frequency_cm-1": 246, "symmetry": "B1", "relative_intensity": null, "raman_active": true, "kinetic_energy": "F 100%", "motion": "bends AsF₆ groups"}, {"frequency_cm-1": 257, "symmetry": "E (⊥ c)", "relative_intensity": 0, "raman_active": true, "kinetic_energy": "F 99%", "motion": "bends AsF₆ groups"}, {"frequency_cm-1": 354, "symmetry": "E (⊥ c)", "relative_intensity": 5, "raman_active": true, "kinetic_energy": "F 96%", "motion": "bends AsF₆ groups"}, {"frequency_cm-1": 367, "symmetry": "E (⊥ c)", "relative_intensity": 0, "raman_active": true, "kinetic_energy": "F 90%", "motion": "bends AsF₆ groups"}, {"frequency_cm-1": 371, "symmetry": "B2 (∥ c)", "relative_intensity": 11, "raman_active": true, "kinetic_energy": "F 89%", "motion": "bends AsF₆ groups"}, {"frequency_cm-1": 376, "symmetry": "A1", "relative_intensity": null, "raman_active": true, "kinetic_energy": "F 95%", "motion": "bends AsF₆ groups"}, {"frequency_cm-1": 382, "symmetry": "E (⊥ c)", "relative_intensity": 54, "raman_active": true, "kinetic_energy": "F 76%, As 24%", "motion": "bends AsF₆ groups"}, {"frequency_cm-1": 388, "symmetry": "B2 (∥ c)", "relative_intensity": 35, "raman_active": true, "kinetic_energy": "F 79%, As 21%", "motion": "bends AsF₆ groups"}, {"frequency_cm-1": 408, "symmetry": "E (⊥ c)", "relative_intensity": 25, "raman_active": true, "kinetic_energy": "F 73%, As 25%", "motion": "bends AsF₆ groups"}, {"frequency_cm-1": 413, "symmetry": "A1", "relative_intensity": null, "raman_active": true, "kinetic_energy": "F 80%, As 20%", "motion": "bends AsF₆ groups"}, {"frequency_cm-1": 539, "symmetry": "A1", "relative_intensity": null, "raman_active": true, "kinetic_energy": "F 97%", "motion": "stretches As–F antisymmetrically"}, {"frequency_cm-1": 570, "symmetry": "A2", "relative_intensity": null, "raman_active": false, "kinetic_energy": "F 100%", "motion": "stretches As–F antisymmetrically"}, {"frequency_cm-1": 571, "symmetry": "B1", "relative_intensity": null, "raman_active": true, "kinetic_energy": "F 100%", "motion": "stretches As–F antisymmetrically"}, {"frequency_cm-1": 582, "symmetry": "B2 (∥ c)", "relative_intensity": 16, "raman_active": true, "kinetic_energy": "F 95%", "motion": "stretches As–F antisymmetrically"}, {"frequency_cm-1": 667, "symmetry": "B2 (∥ c)", "relative_intensity": 6, "raman_active": true, "kinetic_energy": "F 98%", "motion": "stretches As–F"}, {"frequency_cm-1": 676, "symmetry": "A1", "relative_intensity": null, "raman_active": true, "kinetic_energy": "F 98%", "motion": "stretches As–F symmetrically"}, {"frequency_cm-1": 685, "symmetry": "E (⊥ c)", "relative_intensity": 100, "raman_active": true, "kinetic_energy": "F 72%, As 27%", "motion": "stretches As–F antisymmetrically"}, {"frequency_cm-1": 701, "symmetry": "E (⊥ c)", "relative_intensity": 55, "raman_active": true, "kinetic_energy": "F 72%, As 28%", "motion": "stretches As–F antisymmetrically"}, {"frequency_cm-1": 759, "symmetry": "B2 (∥ c)", "relative_intensity": 54, "raman_active": true, "kinetic_energy": "F 78%, As 21%", "motion": "stretches As–F antisymmetrically"}, {"frequency_cm-1": 770, "symmetry": "A1", "relative_intensity": null, "raman_active": true, "kinetic_energy": "F 75%, As 25%", "motion": "stretches As–F antisymmetrically"}]}}, "structure": {"cell": {"a": 5.281, "c": 7.47}, "sites": [["Ca", "1a", 0, 0, 0], ["As", "2g", 0, 0.5, 0.2522], ["F", "2g", 0, 0.5, 0.0123], ["F", "2g", 0, 0.5, 0.4778], ["F", "8l", 0.2269, 0.2619, 0.2347]], "relaxed_in": "r²SCAN+rVV10", "starting_structure": "a calculated one from the Materials Project"}, "ground_state": {"method": "r²SCAN+rVV10", "program": "dft", "energy_above_hull_meV_per_atom": 42, "magnetic_order": "none"}, "notes_on_the_results": {"notes": ["No line or strength counts as a value, since the structure is unstable.", "The Born charges, as means over directions and each element's atoms, are 2.33 for Ca, 3.71 for As and −0.81 for F. A line's dipole needn't follow from the mean Born charges, since their principal values run from −1.19 to −0.50 for F.", "An imaginary frequency means that in r²SCAN+rVV10 the crystal would distort along that vibration. Moving the atoms along the vibration at 77i cm⁻¹ would lower the space group to Pm or C2, or further, depending on how its components are combined.", "The remaining notes are on the crystal's structure and ground state.", "The crystal lies 42 meV per atom above another structure of this formula, one built by analogy with a form of MnAs₂F₁₂, in space group I-42d."]}, "run_times": {"this_property": ["r²SCAN+rVV10 finite-difference Γ-point phonons with their ground state (15 atoms, 75 k-points): 53 s on 16 vCPUs (AMD EPYC).", "r²SCAN DFPT permittivity and Born charges with their ground state (15 atoms, 75 k-points, further k-points of its own for the field's response): 9 s on 16 vCPUs (AMD EPYC).", "Together these used 17 vCPU-minutes."]}}